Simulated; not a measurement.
{"formula": "Ba2SnS4", "space_group": "P2_1/c", "property": "electric field gradients and quadrupole couplings", "method": {"name": "r²SCAN+rVV10", "program": "dft", "known_error": "In our tests on 74 crystals, 83 quadrupole couplings of various elements lay typically 10% from the measured ones, and within 25% four times in five, though small ones can be far off."}, "notes": ["The gradients are for atoms at rest. Vzz is the tensor's principal value of largest size. A coupling is the size of eQVzz/h, for the isotope's tabulated quadrupole moment Q (Stone, IAEA, INDC(NDS)-0833, 2021). A site's number counts its element's sites in the structure's order.", "Spin–orbit coupling is left out, which can move the gradients at and beside Sn. In our tests it moved some heavy elements' by next to nothing, and Bi's in Bi₂Se₃ by over half.", "The remaining notes are on the crystal's structure and ground state.", "The gap in r²SCAN+rVV10 is typically 20 to 30% too narrow, by our tests."], "values": {"sites": {"Ba1": {"Vzz_1e21_V_per_m2": -8.44, "asymmetry": 0.66, "isotope": "137Ba", "quadrupole_coupling_size_MHz": 48.1, "highest_NQR_line_MHz": 25.8}, "Ba2": {"Vzz_1e21_V_per_m2": 10.6, "asymmetry": 0.29, "isotope": "137Ba", "quadrupole_coupling_size_MHz": 60.2, "highest_NQR_line_MHz": 30.5}, "Sn": {"Vzz_1e21_V_per_m2": -4.16, "asymmetry": 0.26}, "S1": {"Vzz_1e21_V_per_m2": 12.8, "asymmetry": 0.15, "Vzz_axis": "towards a neighbouring Sn", "isotope": "33S", "quadrupole_coupling_size_MHz": 21.5, "highest_NQR_line_MHz": 10.8}, "S2": {"Vzz_1e21_V_per_m2": 13.9, "asymmetry": 0.15, "Vzz_axis": "towards a neighbouring Sn", "isotope": "33S", "quadrupole_coupling_size_MHz": 23.4, "highest_NQR_line_MHz": 11.7}, "S3": {"Vzz_1e21_V_per_m2": 12.3, "asymmetry": 0.41, "Vzz_axis": "towards a neighbouring Sn", "isotope": "33S", "quadrupole_coupling_size_MHz": 20.6, "highest_NQR_line_MHz": 10.6}, "S4": {"Vzz_1e21_V_per_m2": 13.7, "asymmetry": 0.18, "Vzz_axis": "towards a neighbouring Sn", "isotope": "33S", "quadrupole_coupling_size_MHz": 23.0, "highest_NQR_line_MHz": 11.6}}}, "structure": {"cell": {"a": 8.544, "b": 8.49, "c": 11.996, "beta": 112.61}, "sites": [["Ba", "4e", 0.0434, 0.2016, 0.3518], ["Ba", "4e", 0.4288, 0.1264, 0.1652], ["Sn", "4e", 0.299, 0.6871, 0.9901], ["S", "4e", 0.0885, 0.6143, 0.4421], ["S", "4e", 0.2425, 0.0166, 0.6088], ["S", "4e", 0.2712, 0.598, 0.7943], ["S", "4e", 0.4291, 0.1931, 0.9025]], "relaxed_in": "r²SCAN+rVV10", "starting_structure": "a calculated one from the Materials Project"}, "ground_state": {"method": "r²SCAN+rVV10", "program": "dft", "energy_above_hull_meV_per_atom": 0, "magnetic_order": "none"}, "notes_on_the_results": {"notes": ["By Löwdin's projections, S1's p orbital along the axis of Vzz holds 1.33 electrons, and the two across it 1.70 each on average; S2's p orbital along the axis of Vzz holds 1.35 electrons, and the two across it 1.69 each on average; S4's p orbital along the axis of Vzz holds 1.36 electrons, and the two across it 1.69 each on average. These counts move charge from anions to cations, so they compare only between sites with like neighbours, and to about 0.03 electron. In our tests such counts followed large changes of a gradient, but not always those of about 10%."]}, "run_times": {"this_property": ["r²SCAN+rVV10 single point with electric field gradients (28 atoms, 60 k-points): 20 s on 16 vCPUs (AMD EPYC).", "r²SCAN+rVV10 single point (28 atoms, 60 k-points): 30 s on 16 vCPUs (AMD EPYC).", "Together these used 13 vCPU-minutes."]}}